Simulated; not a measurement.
{"formula": "CsU2O6", "space_group": "Imma", "property": "magnetic ground state among collinear orders", "method": {"name": "r²SCAN+U (U = 1 eV on uranium)", "program": "dft", "known_error": "On oxides and halides of Ce and uranium we have tested it on only two measured magnets, which are too few to give its error."}, "notes": ["The moments are spins alone, and a site's is that within a sphere whose radius is about 0.4 of its atom's shortest bond.", "A label such as U2 counts that element's sites, in the structure's order.", "The values with spin–orbit coupling rest on a further run, with no atom moved and the spins started along c. All the others leave it out.", "The moments on uranium are the spins alone, without the orbital moment, which opposes the spin and is usually as large or larger. The real moments on uranium, and their order, may be quite different, or they may vanish.", "In our tests on UO₂, CeO₂ and CeF₃, the gap in r²SCAN+U was about 1 to 3 eV too narrow (against the measured gaps in Chen and Kaltsoyannis, J. Phys. Chem. C 126, 11426, 2022; Lukens et al., Chemical Science, 2023; and Itoh et al., Journal of Luminescence, 2009).", "With spin–orbit coupling a gap in r²SCAN+U is usually too narrow, so it needn't be nearer the real one than the gap without.", "With a U, an order of the f orbitals can distort a crystal far more than it really does."], "caution": "Some of these results are doubtful; see the notes after them.", "structure": {"cell": {"a": 7.88, "b": 7.985, "c": 11.211}, "sites": [["Cs", "4e", 0, 0.25, 0.6226], ["U", "4a", 0, 0, 0], ["U", "4c", 0.25, 0.25, 0.25], ["O", "4e", 0, 0.25, 0.318], ["O", "4e", 0, 0.25, 0.9383], ["O", "16j", 0.1863, 0.0556, 0.1228]], "relaxed_in": "r²SCAN+U (U = 1 eV on uranium)", "starting_structure": "a calculated one from the Materials Project"}, "values": {"magnetic_order": "antiferromagnetic", "kind_of_order_is_decided_in_this_method": true, "net_moment_μB_per_formula_unit": 0.0, "site_moments_μB": {"U2": [0.9, -0.9]}, "with_spin_orbit": {"sizes_of_spin_moments_μB": {"U": {"from": 0.0, "to": 0.83}}}, "without_it_on_the_same_k_points": {"sizes_of_spin_moments_μB": {"U": {"from": 0.0, "to": 0.9}}}, "list_of_orders": [{"order": "the ground state's order (spins opposed in all of the U2–U2 pairs at 3.94 Å and all at 6.88 Å)", "energy_meV_per_magnetic_atom": -4.1}, {"order": "spins opposed in all of the U2–U2 pairs at 3.94 Å and half at 6.88 Å", "energy_meV_per_magnetic_atom": -4.1}, {"order": "spins opposed in all of the U2–U2 pairs at 3.94 Å and none at 6.88 Å", "energy_meV_per_magnetic_atom": -4.0}, {"order": "spins opposed in half of the U2–U2 pairs at 3.94 Å and half at 6.88 Å", "energy_meV_per_magnetic_atom": -1.9}, {"order": "parallel spins", "energy_meV_per_magnetic_atom": 0}]}, "ground_state": {"method": "r²SCAN+U", "program": "dft", "energy_above_hull_meV_per_atom": 0}, "notes_on_the_results": {"notes": ["By their coarse meshes of k-points, the list's energies can be several meV off.", "The crystal's relaxation began in space group Fd-3m with 18 atoms in the primitive cell, and didn't keep that symmetry.", "Spins are opposed in all of the U2–U2 pairs at 3.94 Å. The spins form alternating (101) layers, 3.2 Å apart. In the usual cubic axes of the undistorted crystal, they are (111) layers.", "This is the lowest state found from eight collinear starts. The list's distances and energies, per magnetic atom, are from rougher runs with fewer k-points, on the structure relaxed from parallel spins. With the full k-points, and relaxed only where that promised a gain, this state lies 4.1 meV per magnetic atom below parallel spins. Relaxing this order promised next to no gain, so its structure is the one to which the parallel start relaxed. The list leaves out further states, from 0.0 up. The atoms that count as magnetic here are half of the U.", "The electrons with a U may settle in several states, and this is the lowest that a search found in this cell. The orbitals with a U have less symmetry than the starting structure, and the atoms were free to follow. A run that starts from free atoms' orbitals, with high parallel spins, ends instead in a metal. That lies 11 meV per atom above the lowest state that a search of the orbitals finds, with both on a starting guess that a learned potential had relaxed and DFT hadn't."]}}